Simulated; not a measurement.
{"formula": "BiPO4", "space_group": "P3_121", "property": "Raman spectrum", "method": {"name": "harmonic modes at Γ, from force constants, Born charges and Raman tensors by perturbation theory in r²SCAN, with Placzek's formula for a powder's areas at 532 nm and 300 K, off resonance", "program": "The DFT code, with our own scripts for the modes, their symmetries and their areas", "known_error": "In our tests on 40 insulators, half of 110 measured Raman lines were met within 1.4%, and nine in ten within 7%; the line of largest area was the one that is measured strongest in 8 of 10 crystals (whose spectra we took from memory), and no efficiency was set against a measured one."}, "notes": ["Strongest means of largest area. Widths aren't calculated, and a narrow line may stand taller.", "Only a few kinds of bond are examined in naming a mode's motion, so it may also stretch others.", "The vibrations are calculated without spin–orbit coupling, which can shift them with such heavy atoms.", "Stability away from Γ wasn't calculated.", "The remaining notes are on the crystal's structure and ground state.", "A real form can lie above another if it is made at high pressure or temperature. DFT can also misrank two forms, as r²SCAN puts rutile above anatase, and hcp Co above bcc.", "With spin–orbit coupling a gap in r²SCAN is usually too narrow, so it needn't be nearer the real one than the gap without."], "caution": "The crystal's structure or ground state is in some doubt; see the notes after the results.", "structure": {"cell": {"a": 7.004, "c": 6.473}, "sites": [["Bi", "3a", 0.4847, 0, "1/3"], ["P", "3b", 0.4388, 0, "5/6"], ["O", "6c", 0.1231, 0.6237, 0.3268], ["O", "6c", 0.158, 0.3931, 0.0382]], "relaxed_in": "r²SCAN", "starting_structure": "a calculated one from the Materials Project"}, "values": {"lines_allowed_by_symmetry": 25, "strongest_line_cm-1": 206, "strongest_line_percent_of_area": 28, "strongest_line_efficiency_1e-9_per_cm_per_sr": 190, "total_efficiency_1e-9_per_cm_per_sr": 670, "lines": [{"frequency_cm-1": 68, "symmetry": "E", "area_percent_of_strongest": 8, "kinetic_energy_and_motion": "Bi 84%"}, {"frequency_cm-1": 83, "symmetry": "A1", "area_percent_of_strongest": 29, "kinetic_energy_and_motion": "Bi 92%"}, {"frequency_cm-1": 89, "symmetry": "E", "area_percent_of_strongest": 35, "kinetic_energy_and_motion": "Bi 87%"}, {"frequency_cm-1": 102, "symmetry": "E", "area_percent_of_strongest": 26, "kinetic_energy_and_motion": "O 56%, Bi 30%"}, {"frequency_cm-1": 118, "symmetry": "A1", "area_percent_of_strongest": 8, "kinetic_energy_and_motion": "O 67%, P 30%; shifts PO₄ groups"}, {"frequency_cm-1": 148, "symmetry": "E", "area_percent_of_strongest": 15, "kinetic_energy_and_motion": "O 76%, P 21%; shifts PO₄ groups"}, {"frequency_cm-1": 159, "symmetry": "E", "area_percent_of_strongest": 1, "kinetic_energy_and_motion": "O 81%; turns PO₄ groups"}, {"frequency_cm-1": 182, "symmetry": "E", "area_percent_of_strongest": 8, "kinetic_energy_and_motion": "O 85%"}, {"frequency_cm-1": 206, "symmetry": "A1", "area_percent_of_strongest": 100, "kinetic_energy_and_motion": "O 96%; turns PO₄ groups"}, {"frequency_cm-1": 215, "symmetry": "E", "area_percent_of_strongest": 10, "kinetic_energy_and_motion": "O 90%; turns PO₄ groups"}, {"frequency_cm-1": 252, "symmetry": "E", "area_percent_of_strongest": 4, "kinetic_energy_and_motion": "O 80%"}, {"frequency_cm-1": 371, "symmetry": "E", "area_percent_of_strongest": "<1", "kinetic_energy_and_motion": "O 99%; bends PO₄ groups"}, {"frequency_cm-1": 390, "symmetry": "A1", "area_percent_of_strongest": 39, "kinetic_energy_and_motion": "O 98%; bends PO₄ groups"}, {"frequency_cm-1": 441, "symmetry": "A1", "area_percent_of_strongest": 8, "kinetic_energy_and_motion": "O 94%; bends PO₄ groups"}, {"frequency_cm-1": 469, "symmetry": "E", "area_percent_of_strongest": 3, "kinetic_energy_and_motion": "O 93%; bends PO₄ groups"}, {"frequency_cm-1": 525, "symmetry": "E", "area_percent_of_strongest": 2, "kinetic_energy_and_motion": "O 76%, P 24%; bends PO₄ groups"}, {"frequency_cm-1": 553, "symmetry": "A1", "area_percent_of_strongest": 7, "kinetic_energy_and_motion": "O 79%, P 20%; bends PO₄ groups"}, {"frequency_cm-1": 572, "symmetry": "E", "area_percent_of_strongest": "<1", "kinetic_energy_and_motion": "O 79%, P 20%; bends PO₄ groups"}, {"frequency_cm-1": 590, "symmetry": "E", "area_percent_of_strongest": 4, "kinetic_energy_and_motion": "O 65%, P 35%; bends PO₄ groups"}, {"frequency_cm-1": 963, "symmetry": "A1", "area_percent_of_strongest": 17, "kinetic_energy_and_motion": "O 73%, P 27%; stretches P–O"}, {"frequency_cm-1": 963, "symmetry": "E", "area_percent_of_strongest": "<1", "kinetic_energy_and_motion": "O 92%; stretches P–O"}, {"frequency_cm-1": 974, "symmetry": "E", "area_percent_of_strongest": "<1", "kinetic_energy_and_motion": "O 59%, P 41%; stretches P–O antisymmetrically"}, {"frequency_cm-1": 989, "symmetry": "A1", "area_percent_of_strongest": 5, "kinetic_energy_and_motion": "O 86%; stretches P–O"}, {"frequency_cm-1": 997, "symmetry": "E", "area_percent_of_strongest": 7, "kinetic_energy_and_motion": "O 64%, P 36%; stretches P–O antisymmetrically"}, {"frequency_cm-1": 1073, "symmetry": "E", "area_percent_of_strongest": 21, "kinetic_energy_and_motion": "O 60%, P 40%; stretches P–O antisymmetrically"}], "optical_modes_by_where_symmetry_allows_them": {"Raman": "8A1", "infrared": "9A2", "Raman and infrared": "17E"}, "mean_electronic_permittivity": 3.41}, "ground_state": {"method": "r²SCAN", "program": "dft", "energy_above_hull_meV_per_atom": 10, "magnetic_order": "none"}, "notes_on_the_results": {"notes": ["In the vibration at 206 cm⁻¹, with the largest move of an atom taken as 0.1 Å, the first-order changes of length include −0.05 to +0.05 Å for Bi–O (2.22 to 2.59 Å long).", "For the three strongest lines, the sites with at least 15% of the kinetic energy are: O2 (62%) and O1 (34%) in the A1 line at 206 cm⁻¹; O1 (52%) and O2 (46%) in the A1 line at 390 cm⁻¹; Bi (87%) in the E line at 89 cm⁻¹. An element's sites are numbered in the structure's order.", "Polar modes are given at their transverse frequencies, with only the Raman area that is scattered within about 15 cm⁻¹ of those. Their longitudinal and oblique waves scatter at other frequencies, up to 1136 cm⁻¹, and are left out of the lines, the total and the shares.", "The remaining notes are on the crystal's structure and ground state.", "The crystal lies 10 meV per atom above another structure of this formula, one from the Materials Project in space group P2_1/c.", "Without spin–orbit coupling, a wide gap in r²SCAN of an oxide of Bi is typically within about 10% of the measured edge of absorption."]}, "run_times": {"this_property": ["r²SCAN DFPT Γ-point phonons, permittivity and Born charges with their ground state (18 atoms, 48 k-points, further k-points of its own for the field's response): 47 s on 16 vCPUs (AMD EPYC).", "r²SCAN DFPT Raman tensors and χ⁽²⁾ with their ground state (18 atoms, 3×3×3 k-mesh, 4×4×4 k-mesh for the density and further k-points of its own for the field's response): 2.1 min on 16 vCPUs (Intel Xeon).", "Together these used 46 vCPU-minutes."]}}